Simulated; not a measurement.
{"formula": "Ta5MoMn4", "space_group": "P4/mmm", "property": "relaxed structure and formation energy", "method": {"name": "r²SCAN", "program": "our DFT code", "known_error": "On alloys and other crystals with few anions or none in our tests, it missed measured formation enthalpies by 0.05 eV per atom and volumes by 1.5% on average. Its competing phases and elements may have used any of our builds. Put on one zero, their energies agreed within 0.13 meV per atom in nine of ten, but about one magnetic run in fifty ended in another state."}, "notes": ["A learned potential took the relaxation's first steps, and DFT finished it. No distortion of lower symmetry was looked for, except any that an order of spins or orbitals brings, so the crystal may be unstable against one.", "The values with spin–orbit coupling rest on a further run, with no atom moved. All the others leave it out. In our tests on six compounds, our DFT code and VASP differed by 0.01 eV per atom on average in the coupling's effect on the formation energy.", "The hull is built from a list of measured and predicted phases of these elements, in the same method. Most of those were relaxed by a learned potential and then loosely by DFT, which in a few left the potential's cell as it was.", "In our tests the cohesive energies of 22 transition metals missed by 0.4 eV per atom on average, and a compound carries its elements' errors in proportion.", "The states at the Fermi level are averaged over about 0.1 eV.", "A label such as Ta1 counts that element's sites, in the structure's order.", "The formation energy is relative to bcc Ta, bcc Mo and antiferromagnetic δ-Mn (lower in r²SCAN than its usual form).", "Our list of phases has no other structure of this formula, so none was compared."], "values": {"formation_energy_eV_per_atom": -0.107, "energy_above_hull_meV_per_atom": 37, "cohesive_energy_eV_per_atom": 5.94, "band_gap_eV": 0.0, "states_at_fermi_level_per_eV_per_atom": 0.52, "unenhanced_sommerfeld_coefficient_mJ_per_K2_per_mol_of_atoms": 1.23, "density_g_per_cm3": 13.83, "volume_Å3_per_atom": 14.66, "magnetic_order": "none", "list_of_orders": [{"order": "parallel spins (0.2 μB on Mo)", "energy_meV_per_magnetic_atom": -1.7}, {"order": "no moments", "energy_meV_per_magnetic_atom": 0}], "formation_energy_with_spin_orbit_eV_per_atom": -0.12, "band_gap_with_spin_orbit_eV": 0.0, "states_at_fermi_level_with_spin_orbit_per_eV_per_atom": 0.51, "dimensions_of_bonding": 3, "is_polar": false, "nearest_neighbours_Å": {"Ta–Mn": 2.65, "Ta–Mo": 2.74}, "neighbours": {"Ta1": "8 Mn at 2.65 Å and 6 Ta (2 at 3.03 and 4 at 3.08 Å)", "Ta2": "8 Mn (4 at 2.65 and 4 at 2.66 Å) and 6 Ta (1 at 3.03, 1 at 3.04 and 4 at 3.08 Å)", "Ta3": "4 Mn at 2.67 Å, 4 Mo at 2.74 Å and 6 Ta (1 at 3.04, 4 at 3.08 and 1 at 3.32 Å)", "Mo": "8 Ta at 2.74 Å, 4 Mo at 3.08 Å and 2 Mn at 3.20 Å", "Mn1": "8 Ta (4 at 2.65 and 4 at 2.66 Å) and 6 Mn (2 at 3.02 and 4 at 3.08 Å)", "Mn2": "8 Ta (4 at 2.65 and 4 at 2.67 Å), 5 Mn (1 at 3.02 and 4 at 3.08 Å) and 1 Mo at 3.20 Å"}, "lowest_mixture_of_other_formulas": [{"formula": "TaMn", "space_group": "Pm-3m", "share_of_atoms": 0.8, "formation_energy_eV_per_atom": -0.131, "structure_is_by_analogy": true}, {"formula": "TaMo", "space_group": "Pm-3m", "share_of_atoms": 0.2, "formation_energy_eV_per_atom": -0.199, "structure_is_from": "OQMD"}], "energy_above_that_mixture_meV_per_atom": 37}, "structure": {"cell": {"a": 3.079, "c": 15.462}, "sites": [["Ta", "1a", 0, 0, 0], ["Ta", "2g", 0, 0, 0.1961], ["Ta", "2g", 0, 0, 0.3928], ["Mo", "1d", 0.5, 0.5, 0.5], ["Mn", "2h", 0.5, 0.5, 0.0978], ["Mn", "2h", 0.5, 0.5, 0.2933]], "relaxed_in": "r²SCAN", "before_relaxation": {"source": "a calculated one from the Alexandria database", "space_group": "P4/mmm", "cell": {"a": 3.098, "c": 15.548}, "sites": [["Ta", "1a", 0, 0, 0], ["Ta", "2g", 0, 0, 0.1961], ["Ta", "2g", 0, 0, 0.3928], ["Mo", "1d", 0.5, 0.5, 0.5], ["Mn", "2h", 0.5, 0.5, 0.0978], ["Mn", "2h", 0.5, 0.5, 0.2934]]}}, "notes_on_the_results": {"notes": ["This is the lowest state found from 16 collinear starts. The list's distances and energies, per magnetic atom, are from rougher runs with fewer k-points, on the structure relaxed from parallel spins. With the two compared states relaxed and with the full k-points, the lowest of them loses its moments. The atoms that count as magnetic here are all of the Mo and half of the Mn."]}, "run_times": {"relaxation_and_ground_state": ["The learned potential PET-OMat, first guess at the structure, which DFT may not use (10 atoms): 12 s on 4 vCPUs (AMD EPYC).", "Our DFT code, r²SCAN single point, 23 runs (10 atoms): from 11 s (256 k-points, light settings) to 55 s (256 k-points, spin-polarised, light settings) on 4 vCPUs (AMD EPYC), summing to 12 min.", "Our DFT code, r²SCAN single point, 16 runs (20 atoms, spin-polarised): from 12 s (128 k-points, light settings) to 52 s (288 k-points) on 16 vCPUs (AMD EPYC), summing to 6.6 min.", "Our DFT code, r²SCAN relaxation, 7 runs (10 atoms): from 9 s (288 k-points, 4 steps) to 37 s (576 k-points, spin-polarised, 4 steps) on 16 vCPUs (AMD EPYC), summing to 3.2 min.", "Our DFT code, r²SCAN single point (10 atoms, 256 k-points, spin-polarised, light settings): 45 s on 4 vCPUs (AMD EPYC).", "Our DFT code, r²SCAN single point with band energies (10 atoms, 324 k-points, bands at 162 k-points): 12 s on 16 vCPUs (AMD EPYC).", "Our DFT code, r²SCAN single point with density of states (10 atoms, 162 k-points, 1,296-point k-mesh for the density of states): 20 s on 4 vCPUs (AMD EPYC).", "Our DFT code, r²SCAN+SOC single point with density of states (10 atoms, 162 k-points, 1,296-point k-mesh for the density of states): 23 s on 16 vCPUs (AMD EPYC).", "Together these used 3.7 vCPU-hours."]}}